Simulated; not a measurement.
{"fragment": "SiCl2CH3", "formula": "SiCH3Cl2", "face": "MnP-type RhSi(011)", "about": "Part of a network of reactions for the thermal atomic layer deposition of RhSi on itself. The slab was cut from the crystal at rev-vdW-DF2's lattice (a = 5.570, b = 3.107, c = 6.393 Å), and is 7.0 Å thick, with its lowest 50% of atoms held and Si outermost. In rev-vdW-DF2 it had the lowest surface energy of 38 endings of 9 low-index faces that aren't polar, each in its smallest cell, at chemical potentials midway between those of the film's equilibria with its two neighbouring solids. In rev-vdW-DF2's tests of this slab with Cl, CO and an adatom, a finer k-mesh than the energies' moved an energy of adsorption by up to 0.02 eV (1.2%), and more held layers by 0.05 eV (3.8%), where the percentages are of those energies' mean size. The film is taken to be this form of the crystal, though it may grow in another, or be amorphous.", "method": "Plane-wave PAW DFT. rev-vdW-DF2 made the structures and vibrations, from starts that learned potentials proposed, and r²SCAN+rVV10, optB88-vdW and RPBE are single points on those structures. optB88-vdW is close kin to rev-vdW-DF2, so their agreement shows little, and RPBE has no dispersion, so it binds large fragments too weakly. A star marks what is adsorbed. Each fragment is alone in its cell on a clean face, where a film that grows is crowded and rough. Energies are electronic, with no zero-point energy unless they say so. The slab is Rh48Si48, with its lowest 48 atoms held, in a cell of 1.58 nm² by 25 Å, with a dipole correction. Its k-mesh is 2×2 shifted for structures and 2×2 shifted for energies, which are extrapolated from a Gaussian smearing of 0.2 eV. Each energy had a search for lower electronic states. rev-vdW-DF2's also tested for a magnet, and the other methods have spin only where it found one. Free molecules and solids were relaxed in rev-vdW-DF2 too, in cells and meshes of their own, and each method has one cutoff for them and the slab. Atoms count as bonded within 1.22 times the sum of their covalent radii plus 0.1 Å, and hollows of different stacking aren't told apart. Wavenumbers are with the slab held still, so by the reduced mass the stretch of a bond to one of its atoms is too low, by up to about half where that atom is much the lighter.", "search": "The learned potential PET-MAD relaxed 112 starts, which were made by docking it at random sites. It then tried 64 changes to the lowest. Another learned potential relaxed 144 more starts. DFT relaxed 6 of the proposed structures.", "known_errors": ["Against 9 binding energies of H, O and small molecules on Ru, Rh and Ir, derived from measurements, the mean absolute error was 0.33 eV (29% of the mean size) in rev-vdW-DF2, 0.49 (43%) in r²SCAN+rVV10, 0.33 (29%) in optB88-vdW and 0.29 (25%) in RPBE. In rev-vdW-DF2, all of them were too strong. RPBE's error is mostly that of NH₃ and two alkanes, which it binds too weakly or not at all. In rev-vdW-DF2, 7 differences between them of over 0.2 eV (0.61 on average) were 25% off, and 100% had the right sign. So rev-vdW-DF2 missed our pass mark (0.2 eV and 25%, with differences under 50% off and 85% right in sign). Trends between faces are barely tested. No measured case had a halogen, a precursor or a large ligand, or was on Mo or a compound.", "A random 75 early fragments were searched again, about three times as hard and from another seed. In rev-vdW-DF2 that found a state over 0.1 eV lower (3% of a mean formation energy) in 6 of them, by at most 0.8 eV. The larger ones among them had had about 50 to 65 starts on PET-MAD, where later ones have 112."], "first_starts_that_became_something_else_on_PET-MAD": {"SiClCH3* + Cl*": 11, "CH3* + SiCl2*": 1}, "formation_energy_eV": {"reaction": "CH4(g) + SiH4(g) + 2 HCl(g) → SiCl2CH3* + 3.5 H2(g)", "rev-vdW-DF2": -2.6, "r²SCAN+rVV10": -2.73, "optB88-vdW": -2.63, "RPBE": -1.36, "range": "1.37 eV, 59% of their mean size (0.13 eV without RPBE)", "signs": "agree"}, "in_rev-vdW-DF2": {"bonded": "Si to 1 Rh; Cl to 1 Si", "bonds_to_the_slab_Å": {"Si5–Rh(s)": [2.29], "Cl7–Si(s)": [2.31]}, "own_bonds_Å": {"C1–H2": 1.1, "C1–H3": 1.1, "C1–H4": 1.1, "C1–Si5": 1.87, "Si5–Cl6": 2.12, "Si5–Cl7": 2.4}, "bader_charge_e": -0.11, "bader_charges_e": {"C1": -0.73, "H2": 0.04, "H3": 0.03, "H4": 0.04, "Si5": 1.95, "Cl6": -0.73, "Cl7": -0.7}, "work_function_eV": {"clean": 4.84, "with_it": 4.75}, "d_band_centre_of_the_bonded_atoms_when_clean_eV": -2.07, "largest_move_of_a_slab_atom_Å": 0.17, "wavenumbers_cm-1": "30 55 68 109 127 152 172 176 202 261 303 458 691 753 778 1217 1388 1391 2935 3019 3033", "poses_and_their_eV_above_it_on_the_structures_mesh": [["Si to 1 Rh; Cl to 1 Si", 0.0], ["Si to 1 Rh", 0.01]], "structure_Å": "C1 0.00 0.00 2.81; H2 -0.61 -0.81 2.39; H3 -0.60 0.92 2.84; H4 0.30 -0.25 3.84; Si5 1.51 0.28 1.74; Cl6 2.67 1.69 2.80; Cl7 2.70 -1.67 2.45; Rh(s) 1.89 0.21 -0.52; Si(s) 2.69 -1.94 0.16"}, "doubts": ["Some of these results are doubtful; see the notes after them."], "notes_on_the_results": {"doubts": ["In DFT 4 of its 6 starts didn't stay whole, and the lowest of those became SiClCH3* + Cl*, so this minimum may be a high and short-lived one, whose energy is no guide to how strongly the face binds it."]}, "run_times": ["a search for a fragment's poses with the learned potential PET-MAD (103 atoms): 366 s on 16 vCPUs (AMD EPYC).", "relaxations with a learned potential, and not DFT (103 atoms): 17 s on one shared H100.", "rev-vdW-DF2 relaxation of a slab, 7 runs (96 to 103 atoms): 34 to 878 s each on 16 vCPUs (AMD EPYC, Intel Xeon).", "rev-vdW-DF2 single point on a slab, with a search for lower electronic states, 4 runs (96 to 103 atoms): 30 to 254 s each on 16 vCPUs (AMD EPYC).", "r²SCAN+rVV10 single point on a slab, with a search for lower electronic states, 2 runs (96 to 103 atoms): 138 to 147 s each on 16 vCPUs (AMD EPYC).", "optB88-vdW single point on a slab, with a search for lower electronic states, 2 runs (96 to 103 atoms): 26 to 46 s each on 16 vCPUs (AMD EPYC).", "RPBE single point on a slab, with a search for lower electronic states, 2 runs (96 to 103 atoms): 19 to 38 s each on 16 vCPUs (AMD EPYC, Intel Xeon).", "rev-vdW-DF2 force constants of an adsorbate by finite differences in the DFT code, 2 runs (103 atoms): 313 to 611 s each on 16 vCPUs (AMD EPYC)."]}